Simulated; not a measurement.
{"formula": "Y2PdSi2", "space_group": "C2/m", "property": "surface energy and work function", "of": {"face": "(2 0 -1)", "termination": "Y, with Si at 0.10 Å, Y at 0.23 Å and Si at 0.91 Å beneath it as cut"}, "method": {"name": "r²SCAN on a slab", "program": "dft", "known_error": "In our r²SCAN tests on four faces of Fe and Ni, work functions were 0.25 to 1.0 eV too low, and Fe's mean surface energy matched measurement; other magnets' are untested."}, "notes": ["The slab was started in the crystal's magnetic order, and no other was tried at the face.", "The surface stress is rough: in our test on one face of a metal, it went from 0.8 to 1.9 N/m with the mesh and the thickness.", "The cut breaks 18.4 Y–Y (3.62 to 3.68 Å), 15.7 Y–Si (3.08 to 3.09 Å), 5.2 Y–Pd (3.09 Å) and 2.6 Si–Si (2.47 Å) bonds per nm², for the two new faces together.", "The slab is bare and stoichiometric. A learned potential (PET-OMat) chose its cut and starting positions, from which r²SCAN relaxed it. A reconstruction may have been missed, and no other thickness was tried.", "The remaining notes are on the crystal's structure and ground state.", "r²SCAN can give a metal moments that are too large, or that the real one lacks, and can choose the wrong order."], "structure": {"cell": {"a": 10.5, "b": 4.253, "c": 10.155, "beta": 118.2}, "sites": [["Y", "4i", 0.0041, 0, 0.3239], ["Y", "4i", 0.188, 0, 0.1044], ["Pd", "4i", 0.2724, 0, 0.6403], ["Si", "4i", 0.3666, 0, 0.4374], ["Si", "4i", 0.4869, 0, 0.1154]], "relaxed_in": "r²SCAN", "starting_structure": "a calculated one from the Alexandria database", "slab": {"atoms": 20, "thickness_A": 10.5, "surface_cell": {"a": 4.25, "b": 9.21, "gamma": 76.6}}}, "values": {"surface_energy_J_per_m2": 1.09, "work_function_eV": 2.97, "tensile_surface_stress_averaged_over_directions_N_per_m": 0.4, "outer_atoms_move_out_from_slab_middle_A": {"Y": -0.19}}, "ground_state": {"method": "r²SCAN", "program": "dft", "energy_above_hull_meV_per_atom": 5, "magnetic_order": "ferromagnetic"}, "run_times": {"this_property": ["The learned potential PET-OMat, first guess at the structure, which DFT may not use (10 atoms): 13 s on 4 vCPUs (AMD EPYC).", "The learned potential PET-OMat, screening and relaxations of candidate slabs, 3 runs (at most 96 atoms): from 21 s (1 face) to 6.5 min (14 faces) on 16 vCPUs, summing to 7.3 min.", "r²SCAN relaxation in a fixed cell, 3 runs (spin-polarised, cell with vacuum): from 2.0 min (20 atoms, 36 k-points, 7 steps) to 3.8 min (50 atoms, 16 k-points, 6 steps) on 16 vCPUs (Intel Xeon), summing to 7.9 min.", "r²SCAN single point, 6 runs (spin-polarised): from 1.7 min (10 atoms, 1,014 k-points) to 3.6 min (50 atoms, 36 k-points, cell with vacuum) on 16 vCPUs (Intel Xeon), summing to 16 min.", "Together these used 8.4 vCPU-hours.", "These runs were for 3 cuts of its faces together."]}}